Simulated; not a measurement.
{"formula": "Na4SbO5", "space_group": "I4", "property": "effective masses", "method": {"name": "r²SCAN without spin–orbit coupling or phonons, as the bare bands' conductivity masses, averaged over each edge's carriers at 300 K", "program": "The DFT code and BoltzTraP2 26.3.1", "known_error": "We have no test on magnets or on bands as narrow as its holes', whose masses depend strongly on the functional, and whose real carriers often hop as small polarons."}, "notes": ["A carrier's mass is the harmonic mean over directions.", "The distance to the next band is the least at one k-point, among the states within 0.1 eV of the edge.", "A density-of-states mass is that of one band with both spins which would hold as many carriers.", "The moments are held in their order, which a real crystal may have lost at 300 K. Another order, even of nearly the same energy, can halve or double a heavy mass.", "The remaining notes are on the crystal's structure and ground state.", "By the formula's charges, its anions' p bands have holes, which r²SCAN tends to spread too far. A real crystal would probably trap those, on single anions or between two, and so have a wider gap.", "r²SCAN can choose the wrong magnetic order, or give one to a crystal that really has none."], "caution": "Some of these results are doubtful; see the notes after them.", "values": {"electron_mass_mₑ": 2.8, "electron_masses_by_direction_mₑ": {"in the ab plane": 2.0, "along c": 14}, "electron_density_of_states_mass_mₑ": 1.9, "effective_density_of_conduction_states_at_300_K_per_cm3": 6.8e+19, "conduction_bottom_at": "Γ", "distance_to_the_next_conduction_band_of_its_spin_eV": 3.11, "distance_to_the_conduction_bottom_of_the_other_spin_eV": 2.98, "hole_mass_mₑ": 3.9, "hole_masses_by_direction_mₑ": {"in the ab plane": 3.6, "along c": 4.6}, "hole_density_of_states_mass_mₑ": 4.0, "effective_density_of_valence_states_at_300_K_per_cm3": 2e+20, "valence_top_at": "Γ", "distance_to_the_next_valence_band_of_its_spin_eV": 0.0, "distance_to_the_valence_top_of_the_other_spin_eV": 0.19}, "structure": {"cell": {"a": 7.281, "c": 4.828}, "sites": [["Na", "8c", 0.0874, 0.2989, 0], ["Sb", "2a", 0, 0, 0.4572], ["O", "2a", 0, 0, 0.0586], ["O", "8c", 0.0768, 0.2544, 0.5179]], "relaxed_in": "r²SCAN", "starting_structure": "a calculated one from the Alexandria database"}, "ground_state": {"method": "r²SCAN", "program": "dft", "energy_above_hull_meV_per_atom": 100, "magnetic_order": "ferromagnetic", "kind_of_order_is_decided_in_this_method": false}, "notes_on_the_results": {"notes": ["Two bands of one spin meet at the valence top, to within 5 meV.", "The gap of these bands, 0.31 eV, is well under HSE06's, 0.75, so their edges may be other states than the real ones, or have other shapes.", "The remaining notes are on the crystal's structure and ground state.", "The magnetic order is undecided, since the lowest states are too close to rank with confidence.", "The gap depends on the order: in r²SCAN and on the same k-points, another state, with opposed spins and no net moment, has a gap that is 0.19 eV wider."]}, "run_times": {"this_property": ["r²SCAN single point with band energies, 5 runs (10 atoms, 8×8×8 k-mesh, spin-polarised): from 9 s (bands at 60 k-points) to 24 s (bands at 320 k-points) on 16 vCPUs (Intel Xeon), summing to 91 s.", "BoltzTraP2, band interpolation and Boltzmann transport (10 atoms, 7 bands, 488 irreducible k-points): 8 s on 4 vCPUs (AMD EPYC).", "Together these used 25 vCPU-minutes."]}}